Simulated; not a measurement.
{"formula": "YN", "space_group": "P6_3/mmc", "property": "refractive index and optical absorption", "method": {"name": "r²SCAN by independent particles, moved to HSE06's gap, without excitons, local fields, phonons or spin–orbit coupling", "program": "dft", "known_error": "In our tests on 54 crystals with direct gaps over 1.2 eV, it missed the refractive index measured below the gap by 3% on average, while Abbe numbers were about a quarter too high, and absorption near the edge was often only half the measured."}, "notes": ["The onsets share the error of HSE06's gap. In our tests on 150 semiconductors to which it gave 1 to 4 eV, HSE06 missed the measured gap by 0.3 eV on average, and was up to about 1 eV too narrow in ionic ones.", "The remaining notes are on the crystal's structure and ground state.", "The gap in r²SCAN is typically 20 to 30% too narrow, by our tests."], "values": {"refractive_index_at_long_wavelengths": 2.43, "electronic_permittivity": 5.92, "refractive_index_at_589_nm": 2.73, "refractive_index_at_589_nm_by_polarisation": {"across c": 2.53, "along c": 3.11}, "birefringence_at_long_wavelengths": 0.132, "birefringence_at_589_nm": 0.573, "abbe_number": null, "onset_of_direct_absorption_at_1_per_μm_eV": 1.99, "onset_above_band_gap_eV": 0.3, "onset_of_direct_absorption_at_10_per_μm_eV": 3.0, "direct_absorption_at_589_nm_per_μm": 3.8, "efficiency_of_an_ideal_solar_cell_0.5_μm_thick_by_direct_absorption_percent": 18.7}, "structure": {"cell": {"a": 4.019, "c": 4.904}, "sites": [["Y", "2c", "1/3", "2/3", 0.25], ["N", "2d", "1/3", "2/3", 0.75]], "relaxed_in": "r²SCAN", "starting_structure": "a calculated one from the Materials Project"}, "ground_state": {"method": "r²SCAN", "program": "dft", "energy_above_hull_meV_per_atom": 105, "magnetic_order": "none"}, "notes_on_the_results": {"notes": ["Every transition is moved up by 0.61 eV, which makes the least direct gap 1.98 eV, as in HSE06. The band gap in HSE06 is 1.69 eV, and without phonons nothing is absorbed between the two.", "The transition across r²SCAN's least direct gap, at K, is allowed: its Kane energy 2|p|²/m is 1.61 eV, as a mean over polarisations (0.00 across c and 4.8 along c).", "Some polarisation reaches 1 per μm at 1.98 eV, and at 2.87 eV all of them do, a spread of 0.90 eV. By axis, it is first reached at 2.87 eV across c and 1.98 eV along c.", "Up to 9 eV, the mean ε₂, smoothed, has a peak of 5.8 at 5.3 eV.", "Light of 589 nm lies above the direct gap, so the index there is the real part of a complex one, which we haven't tested and which can change fast with the wavelength. The mean index doesn't rise from 656 nm to 486, where it is 2.66 and 2.65, so it has no Abbe number.", "Sunlight (AM1.5G) offers 22.8 mA/cm² above the band gap of 1.69 eV, of which a film 500 nm thick on a mirror, with no reflection at its front, absorbs 14.7 by direct transitions. With only the radiative loss of a perfect absorber with that gap, a film's efficiency would be 18.7%.", "The remaining notes are on the crystal's structure and ground state.", "The crystal lies 105 meV per atom above another structure of this formula, a measured one (COD 1538753) in space group Fm-3m."]}, "run_times": {"this_property": ["HSE06 single point with band energies (4 atoms, 294 k-points, bands at 2 k-points): 12 s on 16 vCPUs (AMD EPYC).", "r²SCAN single point with independent-particle optics, 2 runs (4 atoms, 294 k-points): 4 s (1 k-point for the optics, 17 empty bands) and 24 s (25 empty bands) on 4 vCPUs (AMD EPYC).", "Together these used 5.1 vCPU-minutes."]}}